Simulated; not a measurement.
{"formula": "RaMn(PO4)F2", "space_group": "P2_1/c", "property": "relaxed structure and formation energy", "method": {"name": "r²SCAN+U (U = 1.7 eV on Mn)", "program": "dft", "known_error": "On oxides and halides with a U in our tests, it missed measured formation enthalpies by 0.03 eV per atom and volumes by 1% on average."}, "notes": ["DFT took every step of the relaxation. No distortion of lower symmetry was looked for, except any that an order of spins or orbitals brings, so the crystal may be unstable against one.", "The values with spin–orbit coupling rest on a further run, with no atom moved and the spins started along c. All the others leave it out.", "The hull is built from a list of measured and predicted phases of these elements, in the same method. Most of those were relaxed by a learned potential and then loosely by DFT, which in a few left the potential's cell as it was.", "The energies of the metals with a U, and of O₂, F₂ and Cl₂, each have a shift that is fitted to measured formation enthalpies.", "In our tests on fluorides of Cr and Co, the method favoured the metal's higher valence by about 0.2 eV per metal atom, which bears on the energy above the hull.", "A label such as Mn1 counts that element's sites, in the structure's order.", "The formation energy is relative to bcc Ra, Mn's fitted energy, black P (measured enthalpies usually start from red P or else from white P, which lies higher), O₂'s fitted energy and F₂'s fitted energy.", "Our list of phases has no other structure of this formula, so none was compared.", "Nearly all the compounds of Ra from which the hull is built are copies of like elements' compounds, so a missing competing phase is likelier than usual.", "Radium has no stable isotope, so this crystal is radioactive.", "Its gap is called direct or indirect in the zone of the magnetic cell, which is twice as large as the crystal's primitive cell and folds its bands.", "In our tests on oxides, the gap in r²SCAN with a U missed measured ones by 0.5 eV on average, and was about as often too wide as too narrow.", "r²SCAN+U can choose the wrong magnetic order, or give one to a crystal that really has none."], "caution": "Some of these results are doubtful; see the notes after them.", "values": {"formation_energy_eV_per_atom": -2.963, "energy_above_hull_meV_per_atom": 0, "band_gap_eV": 1.72, "gap_is_direct": true, "least_direct_gap_eV": 1.72, "density_g_per_cm3": 5.59, "volume_Å3_per_atom": 13.67, "magnetic_order": "antiferromagnetic", "kind_of_order_is_decided_in_this_method": true, "net_moment_μB_per_formula_unit": 0.0, "formation_energy_with_spin_orbit_eV_per_atom": -2.961, "band_gap_with_spin_orbit_eV": 1.71, "dimensions_of_bonding": 3, "is_polar": false, "nearest_neighbours_Å": {"P–O": 1.52, "Mn–F": 1.86, "Mn–O": 1.9, "Ra–F": 2.63}, "neighbours": {"Ra": "3 F (1 at 2.63, 1 at 2.74 and 1 at 2.88 Å) and 7 O at 2.93 to 3.17 Å [2 more O at 3.63 to 3.72 Å]", "Mn1": "4 O (2 at 1.90 and 2 at 2.00 Å) and 2 F at 2.07 Å [MnO₄F₂ octahedron, angles 86 to 94°]", "Mn2": "4 F (2 at 1.86 and 2 at 2.07 Å) and 2 O at 1.98 Å [MnF₄O₂ octahedron, uneven bonds, angles 84 to 96°]", "P": "4 O (1 at 1.52, 2 at 1.55 and 1 at 1.56 Å)", "O1 and O4": "1 P at 1.55 Å, 1 Mn at 1.90 to 1.98 Å (P–O–Mn 125 to 146°) and 1 Ra at 3.05 to 3.17 Å", "O2": "1 P at 1.52 Å and 3 Ra (2 at 2.94 and 1 at 2.98 Å)", "O3": "1 P at 1.56 Å, 1 Mn at 2.00 Å (P–O–Mn 131°) and 2 Ra at 2.93 and 3.03 Å", "F1": "2 Mn at 2.07 Å (127° apart) and 1 Ra at 2.63 Å", "F2": "1 Mn at 1.86 Å and 2 Ra at 2.74 and 2.88 Å"}, "shortest_distances_of_other_pairs_Å": {"Ra–P": 3.53, "Mn–Mn": 3.7, "Ra–Mn": 3.9}, "lowest_mixture_of_other_formulas": [{"formula": "RaMnP2O7", "space_group": "P-1", "share_of_atoms": 0.34, "formation_energy_eV_per_atom": -2.776, "structure_is_by_analogy": true}, {"formula": "RaMnF5", "space_group": "P2_12_12_1", "share_of_atoms": 0.311, "formation_energy_eV_per_atom": -3.428, "structure_is_by_analogy": true}, {"formula": "RaMn(PO4)2", "space_group": "C2/m", "share_of_atoms": 0.193, "formation_energy_eV_per_atom": -2.612, "structure_is_by_analogy": true}, {"formula": "Ra2P2O7", "space_group": "Pnma", "share_of_atoms": 0.095, "formation_energy_eV_per_atom": -3.057, "structure_is_by_analogy": true}, {"formula": "RaMn8O16", "space_group": "P-1", "share_of_atoms": 0.062, "formation_energy_eV_per_atom": -2.059, "structure_is_by_analogy": true}], "energy_above_that_mixture_meV_per_atom": -33}, "structure": {"cell": {"a": 5.2, "b": 13.103, "c": 8.062, "beta": 116.41}, "sites": [["Ra", "4e", 0.1451, 0.2021, 0.6873], ["Mn", "2a", 0, 0, 0], ["Mn", "2d", 0.5, 0, 0.5], ["P", "4e", 0.3704, 0.6064, 0.3028], ["O", "4e", 0.2108, 0.5916, 0.4237], ["O", "4e", 0.2838, 0.7099, 0.2089], ["O", "4e", 0.3011, 0.1082, 0.0628], ["O", "4e", 0.3049, 0.5194, 0.1597], ["F", "4e", 0.1791, 0.5629, 0.7633], ["F", "4e", 0.338, 0.1298, 0.4433]], "relaxed_in": "r²SCAN+U (U = 1.7 eV on Mn)", "before_relaxation": {"source": "a guess, made by putting other elements into another crystal's structure, with its cell estimated from like compounds, by learned potentials and a fit to DFT's volumes", "space_group": "P2_1/c", "cell": {"a": 5.187, "b": 12.858, "c": 7.913, "beta": 115.84}, "sites": [["Ra", "4e", 0.1482, 0.2053, 0.6914], ["Mn", "2a", 0, 0, 0], ["Mn", "2d", 0.5, 0, 0.5], ["P", "4e", 0.3655, 0.6109, 0.2998], ["O", "4e", 0.2053, 0.5929, 0.4227], ["O", "4e", 0.2593, 0.712, 0.1942], ["O", "4e", 0.3125, 0.1181, 0.0647], ["O", "4e", 0.3151, 0.5189, 0.162], ["F", "4e", 0.1705, 0.5631, 0.7588], ["F", "4e", 0.3399, 0.1348, 0.4473]]}}, "notes_on_the_results": {"notes": ["Through its 7 O and 3 F, Ra shares faces with 2 Ra, edges with 3 Mn and 2 P, and corners with 4 Ra, 2 Mn and 3 P. Through its 4 O and 2 F, Mn1 shares edges with 4 Ra, and corners with 2 Mn (Mn–F–Mn 127°) and 4 P. Through its 2 O and 4 F, Mn2 shares edges with 2 Ra, and corners with 4 Ra, 2 Mn (Mn–F–Mn 127°) and 2 P. Through its 4 O, P shares edges with 2 Ra, and corners with 3 Ra and 3 Mn.", "The relaxed crystal is itself among the listed phases, one built by analogy with a form of BaMnPO₄F₂.", "Occupations of the d shells' natural orbitals, out of 1 for each spin, with U = 1.7 eV on Mn: Mn1, majority 1.00, 0.99 × 3, 0.41 and minority 0.22, 0.13, 0.08, 0.06, 0.05; Mn2, majority 1.00, 0.99 × 3, 0.38 and minority 0.21, 0.14, 0.07, 0.06 × 2.", "The electrons with a U may settle in several states, and this is the lowest that a search found in this cell."]}, "run_times": {"relaxation_and_ground_state": ["r²SCAN+U single point, 24 runs (spin-polarised): from 14 s (36 atoms, 12 k-points, light settings) to 16 min (72 atoms, 54 k-points) on 16 vCPUs, summing to 45 min.", "r²SCAN+U single point, 4 runs (36 atoms, 12 k-points, spin-polarised, light settings): 1.7 to 2.3 min each on 4 vCPUs (Intel Xeon), summing to 8.0 min.", "r²SCAN+U search for the lowest filling of the orbitals (36 atoms, 6 k-points, spin-polarised, light settings): 52 s on 4 vCPUs (AMD EPYC).", "r²SCAN+U search for the lowest filling of the orbitals (72 atoms, 4 k-points, spin-polarised, light settings): 66 s on 16 vCPUs (Intel Xeon).", "r²SCAN+U relaxation, 4 runs (spin-polarised): from 9.0 min (36 atoms, 20 k-points, 15 steps) to 47 min (72 atoms, 12 k-points, 20 steps) on 16 vCPUs (Intel Xeon), summing to 81 min.", "r²SCAN+U single point with band energies, 3 runs (72 atoms, spin-polarised): from 5.2 min (6 k-points, bands at 10 k-points) to 35 min (54 k-points, bands at 60 k-points) on 16 vCPUs (Intel Xeon), summing to 66 min.", "r²SCAN+U+SOC single point with band energies (72 atoms, 6 k-points, bands at 10 k-points): 25 min on 32 vCPUs (Intel Xeon).", "Together these used 66 vCPU-hours."]}}